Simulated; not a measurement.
{"formula": "Sr3BiFe2O9", "space_group": "P-3m1", "property": "magnetic moments under pressure", "method": {"name": "r²SCAN+U (U = 2.5 eV on Fe), from cells of slightly less and more volume with the shape and atoms relaxed, at 0 K", "program": "dft", "known_error": "In our tests of r²SCAN on three strongly magnetic metals, the net moment's fall with pressure was within 12% of the measured one in two of them, but three times too small in YFe₂, and in 29 crystals whose d ln m/d ln V was 1 or more, another meta-GGA found no magnetic order in half, and typically differed by a factor of two in the rest."}, "notes": ["The values leave out spin–orbit coupling.", "The remaining notes are on the crystal's structure and ground state.", "r²SCAN+U can choose the wrong magnetic order, or give one to a crystal that really has none."], "caution": "Some of these results are doubtful; see the notes after them.", "values": {"log_moment_slope_with_log_volume": 0.13, "hydrostatic_bulk_modulus_GPa": 151}, "structure": {"cell": {"a": 5.624, "c": 6.947}, "sites": [["Sr", "1a", 0, 0, 0], ["Sr", "2d", "1/3", "2/3", 0.3163], ["Bi", "1b", 0, 0, 0.5], ["Fe", "2d", "1/3", "2/3", 0.8438], ["O", "3e", 0.5, 0, 0], ["O", "6i", 0.1711, 0.8289, 0.676]], "relaxed_in": "r²SCAN+U (U = 2.5 eV on Fe)", "starting_structure": "a calculated one from the Alexandria database"}, "ground_state": {"method": "r²SCAN+U", "program": "dft", "energy_above_hull_meV_per_atom": 37, "magnetic_order": "antiferromagnetic"}, "notes_on_the_results": {"notes": ["With 2% less and more volume (steps of 0.02 in ln V), and the shape and atoms relaxed, in the same magnetic order, the pressure changes by +3.16 and −2.87 GPa, which is a bulk modulus of 151 GPa. Each 1% of volume changes a by 0.32% and c by 0.36%.", "The integral of the spin density's size, which is 0.60 μB per atom, changes by −0.26% when squeezed and by +0.27% when stretched, so d ln m/d ln V is 0.13.", "Its elastic constants didn't settle whether the structure is mechanically stable, and these results are for it with its symmetry kept.", "The remaining notes are on the crystal's structure and ground state.", "The Fe ions lie on a symmetry axis and, by a rough count from the net moment, may have their d level partly filled, and no run started from a Jahn–Teller distortion that alternates from ion to ion. So r²SCAN+U could have missed a gap that needs such a distortion, or an order of the orbitals or charges.", "The ground state's Fermi level lies about 0.5 eV below a gap of about 0.8 eV, with 2 holes between them for every 30 atoms.", "The crystal comes out as a metal with its U, which suits insulators: a U favours moments, and an order of charges or orbitals that would open a gap can be missed."]}, "run_times": {"this_property": ["r²SCAN+U relaxation in a fixed cell, 5 runs (30 atoms, 243 k-points, spin-polarised): from 25 s (1 step) to 42 s (6 steps) on 16 vCPUs (AMD EPYC), summing to 2.8 min."]}}